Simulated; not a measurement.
{"formula": "CuRhSnS4", "space_group": "Imma", "property": "surface energy and band edges", "of": {"face": "(1 1 0)", "terminations": ["half a plane of Cu, with S at 1.14 Å beneath it as cut", "half a plane of Cu, with S at 1.14 Å beneath it as cut"]}, "method": {"name": "r²SCAN on a slab, with HSE06 for the band edges that are marked so", "program": "dft", "known_error": "In our tests on ten faces, ionisation energies were on average 0.4 eV off in HSE06 and 0.8 in r²SCAN, and up to 1.1 and 1.7 too low (MgO), and seven faces' affinities 0.3 and 0.4 eV off on average, and up to 0.9 and 1.2; the surface energy is untested."}, "notes": ["The band edges are the crystal's own, and leave out the face's states in the gap, which either side may hold.", "The cut leaves half of one plane on each side, and a face that ends in a whole plane can have very different values.", "The cut breaks 3.9 Cu–S (2.30 to 2.33 Å), 3.9 Rh–S (2.41 Å) and 3.9 Sn–S (2.55 Å) bonds per nm², for the two new faces together.", "The slab's two sides end in the same planes, but their atoms may lie differently, so its energy and stress are their means, and any pair of numbers has one for each.", "The slab is bare and stoichiometric. A learned potential (PET-OMat) chose its cut and starting positions, from which r²SCAN relaxed it, with its middle held. A reconstruction may have been missed.", "The values leave out spin–orbit coupling.", "The remaining notes are on the crystal's structure and ground state.", "r²SCAN puts Cu's and Ag's filled d levels too high, so such a compound's gap is typically 0.6 to 1.1 eV too narrow, and can close."], "caution": "Some of these results are doubtful; see the notes after them.", "structure": {"cell": {"a": 7.175, "b": 7.209, "c": 10.108}, "sites": [["Cu", "4e", 0, 0.25, 0.6304], ["Rh", "4c", 0.25, 0.25, 0.25], ["Sn", "4a", 0, 0, 0], ["S", "8h", 0, 0.0265, 0.2498], ["S", "8i", 0.2487, 0.25, 0.4864]], "relaxed_in": "r²SCAN", "starting_structure": "a calculated one from the Alexandria database", "slab": {"atoms": 112, "thickness_A": 20.3, "surface_cell": {"a": 7.17, "b": 14.34, "gamma": 89.6}}}, "values": {"mean_surface_energy_J_per_m2": 0.65, "ionisation_energy_eV": [5.51, 5.5], "electron_affinity_eV": [4.66, 4.66], "ionisation_energy_hse06_eV": [6.04, 6.02], "electron_affinity_hse06_eV": [4.48, 4.47], "empty_surface_states_below_conduction_bottom_eV": 0.11, "mean_tensile_surface_stress_averaged_over_directions_N_per_m": 0.2, "outer_atoms_move_out_from_slab_middle_A": [{"Cu": -0.95}, {"Cu": -0.93}]}, "ground_state": {"method": "r²SCAN", "program": "dft", "energy_above_hull_meV_per_atom": 0, "magnetic_order": "none"}, "notes_on_the_results": {"notes": ["Relaxing moves Cu atoms by up to 1.0 Å, so the values are of a face that has rearranged, and may no longer end as it was cut.", "The band edges in HSE06 rest on its gap for the crystal, of 1.56 eV. In our tests on eight semiconductors of Ru or Ir, HSE06's gaps were 0.3 eV wider than measured on average, and r²SCAN's were the nearer in six.", "Another cut of this face, which the learned potential puts about as low or lower, wasn't calculated to the end or failed a check."]}, "run_times": {"this_property": ["The learned potential PET-OMat, first guess at the structure, which DFT may not use (14 atoms): 14 s on 4 vCPUs (AMD EPYC).", "The learned potential PET-OMat, screening and relaxations of candidate slabs, 3 runs (at most 128 atoms): from 86 s (1 face) to 7.5 min (12 faces) on 16 vCPUs, summing to 10 min.", "r²SCAN single point, 24 runs: from 13 s (28 atoms, 56 k-points) to 3.5 min (112 atoms, 32 k-points, cell with vacuum) on 16 vCPUs, summing to 29 min.", "r²SCAN single point, 5 runs: from 15 s (14 atoms, 96 k-points) to 47 s (42 atoms, 9 k-points, cell with vacuum) on 4 vCPUs (AMD EPYC), summing to 2.5 min.", "r²SCAN relaxation in a fixed cell, 10 runs (cell with vacuum): from 24 s (28 atoms, 16 k-points, 6 steps) to 3.1 min (112 atoms, 8 k-points, 7 steps) on 16 vCPUs (AMD EPYC), summing to 13 min.", "HSE06 single point with band energies (14 atoms, 4×4×4 k-mesh, bands at 5 k-points): 49 s on 16 vCPUs (AMD EPYC).", "r²SCAN single point with band energies (14 atoms, 4×4×4 k-mesh, bands at 1 k-point): 10 s on 4 vCPUs (AMD EPYC).", "r²SCAN single point with band energies, 2 runs (cell with vacuum): 64 s (56 atoms, 16 k-points, bands at 16 k-points) and 4.3 min (112 atoms, 8 k-points, bands at 17 k-points) on 16 vCPUs (AMD EPYC).", "HSE06 single point, 4 runs (cell with vacuum): from 77 s (28 atoms, 9 k-points) to 12 min (84 atoms, 6 k-points) on 16 vCPUs, summing to 20 min.", "Together these used 21 vCPU-hours.", "These runs were for 6 cuts of its faces together."]}}